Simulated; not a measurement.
{"material": "amorphous Si₄₉Y₄₂Al₉ oxynitride with 10% N", "family": "silicate, aluminate and oxynitride glasses", "design": {"Al": 9, "Mg": 0, "Sr": 0, "La": 0, "Y": 42, "Sc": 0, "Ta": 0, "Ti": 0, "nitrogen": 10}, "nominal_atomic_percent": {"Si": 18.41, "Y": 15.78, "Al": 3.38, "O": 56.19, "N": 6.24}, "method": "A learned potential (a NEP fitted to r²SCAN) cooled 16 melts of about 401 atoms from 3804 K at 7 K/ps in LAMMPS. Anions were kept from pairing in the melts, and any percentage of N in the name is of the anions. The densities and neighbours are the potential's, at 300 K, over the 16 that stayed amorphous. The mean coordination counts the anions around a cation, which lie within 2.4 Å of Al, 2.1 Å of Si and 3 Å of Y, or 0.1 Å more for nitrogen. The neighbours are counted in the same way. The rest are means over small cells, which the potential quenched faster. r²SCAN in the DFT code relaxed the atoms without spin, in a cell whose volume the potential had set, and HSE06 was run on the result. A gap lies between a cell's highest filled and lowest empty levels at Γ, so tail and defect states count. The formation energy is from the elements' crystals and O₂ and N₂ molecules, with no correction. The quench is many orders of magnitude faster than any real melt's, and the glass has no hydrogen or pores, so a deposited film may be denser or lighter. This composition may crystallise, unmix or lose nitrogen when it is really melted.", "check_against_measurements": {"summary": "This method's density was compared with 56 measurements on bulk silicate, aluminate and oxynitride glasses, of which 23 were new after the potential's last refit. It was 4% low on average and 11% low at worst, in the only glass with Ta, and a change between two glasses was off by 3.7% (root mean square). Only one glass had Ti, and every one with nitrogen also had Mg, Sr, Sc, Y or La. The number density is the same quantity over the known mean mass, so it has the same errors. No deposited film was compared, and nor was any gap, formation energy or coordination number.", "properties": {"density": {"bar": "met", "least_change_taken_as_resolved": "8%"}, "number density": {"bar": "met", "least_change_taken_as_resolved": "8%"}}}, "density_g_per_cm3": {"mean": 3.737, "standard_error": 0.009}, "atoms_per_nm3": {"mean": 75.069, "standard_error": 0.19}, "mean_coordination": {"mean": 5.12, "standard_error": 0.013}, "formation_energy_ev_per_atom": {"mean": -3.103, "standard_error": 0.009}, "r2scan_gap_ev": {"mean": 4.064, "standard_error": 0.103}, "hse06_gap_ev": {"mean": 4.98, "standard_error": 0.115}, "each_glass_density_g_per_cm3": [3.778, 3.74, 3.778, 3.744, 3.722, 3.759, 3.701, 3.705, 3.681, 3.736, 3.77, 3.724, 3.696, 3.744, 3.806, 3.704], "neighbours": {"Al": {"O": {"number": 3.765, "distance_angstrom": 1.795}, "N": {"number": 0.415, "distance_angstrom": 1.894}}, "Si": {"O": {"number": 3.302, "distance_angstrom": 1.642}, "N": {"number": 0.699, "distance_angstrom": 1.711}}, "Y": {"O": {"number": 6.137, "distance_angstrom": 2.375}, "N": {"number": 0.488, "distance_angstrom": 2.507}}}, "small_cells": {"asked": 6, "relaxed": 6, "with_hse06": 6, "whose_relaxation_ended_early": 0, "with_crystalline_order": 0}, "run_times": ["a learned potential's quench at 7 K/ps in LAMMPS, 4 melts to a run, 4 runs (399 to 402 atoms): 3,704 to 3,891 s each on 4 vCPUs (AMD EPYC).", "a learned potential's quench of 6 small cells in LAMMPS (80 atoms): 207 s on 4 vCPUs (AMD EPYC).", "r²SCAN relaxation, 6 runs (77 to 80 atoms): 37 to 94 s each on 16 vCPUs (Intel Xeon).", "r²SCAN single point, 6 runs (77 to 80 atoms): 8 to 13 s each on 16 vCPUs (Intel Xeon).", "HSE06 single point, 6 runs (77 to 80 atoms): 20 to 43 s each on 16 vCPUs (Intel Xeon)."]}